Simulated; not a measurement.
{"formula": "La2Fe", "space_group": "C2/m", "property": "Bader charges", "method": {"name": "r²SCAN, with Bader's analysis of the density", "program": "our DFT code", "known_error": "In our tests on over 100 crystals, our DFT code's and VASP's mean charges of an element differed by 0.01 e in the median, and by about 0.3 e at most, in perchlorates, where our DFT code's match a calculation with all the electrons."}, "notes": ["Sites are numbered by element in the order of the structure's list, and are given only where an element's atoms differ by 0.05 e or more.", "A Bader charge is not an oxidation state: in a salt it's usually smaller, and in an alloy it also counts how the atoms share the space.", "Our own script averages the atoms' charges, and gives any maximum of the density on a bond between two like atoms of a non-metal or metalloid to those atoms.", "Electrons between the atoms, as in an electride, count as an atom's unless the density has a maximum there.", "The remaining notes are on the crystal's structure and ground state.", "r²SCAN puts the magnetic metals Cr, Fe and Co too low in energy beside many of their compounds, so one that has been made can seem unstable, most of all where that element is among its competing phases.", "r²SCAN can give a metal moments that are too large, or that the real one lacks, and can choose the wrong order."], "caution": "The crystal's structure or ground state is in some doubt; see the notes after the results.", "values": {"mean_charges_e": {"La": 0.62, "Fe": -1.25}, "charges_of_unlike_sites_e": {"La1": 0.76, "La2": 0.49}, "mean_basin_volumes_Å3": {"La": 32.1, "Fe": 25.4}}, "structure": {"cell": {"a": 13.082, "b": 3.937, "c": 8.948, "beta": 128.96}, "sites": [["La", "4i", 0.0886, 0, 0.382], ["La", "4i", 0.3224, 0, 0.9157], ["Fe", "4i", 0.3973, 0, 0.3438]], "relaxed_in": "r²SCAN", "starting_structure": "a calculated one from the Alexandria database"}, "ground_state": {"method": "r²SCAN", "program": "our DFT code", "energy_above_hull_meV_per_atom": 176, "magnetic_order": "ferromagnetic", "kind_of_order_is_decided_in_this_method": false}, "notes_on_the_results": {"notes": ["The remaining notes are on the crystal's structure and ground state.", "The crystal's relaxation began in space group P-1 with 6 atoms in the primitive cell, and ended within 0.03 Å of the higher symmetry of space group C2/m.", "The magnetic order is undecided, since the lowest states are too close to rank with confidence."]}, "run_times": {"this_property": ["Our DFT code, r²SCAN single point with Bader charges (6 atoms, 576 k-points, spin-polarised): 34 s on 16 vCPUs (AMD EPYC)."]}}